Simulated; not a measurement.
{"formula": "CsCF5", "space_group": "Amm2", "property": "effective masses", "method": {"name": "r²SCAN without spin–orbit coupling or phonons, as the bare bands' conductivity masses, averaged over each edge's carriers at 300 K", "program": "The DFT code and BoltzTraP2 26.3.1", "known_error": "We have no test on bands as narrow as its holes', whose masses depend strongly on the functional, and whose real carriers often hop as small polarons, while in our tests the electrons' masses of 12 semiconductors were 8% off HSE06's."}, "notes": ["A carrier's mass is the harmonic mean over directions.", "The distance to the next band is the least at one k-point, among the states within 0.1 eV of the edge.", "Values are capped at 50 mₑ. A heavier mass is only rough, and the interpolation's noise can make it far too light.", "Coordinates of k are in the reciprocal axes of the conventional cell.", "The remaining notes are on the crystal's structure and ground state.", "The gap of a halide in r²SCAN is typically 25 to 35% too narrow, by our tests."], "values": {"electron_mass_mₑ": 0.61, "electron_masses_by_direction_mₑ": {"along a": 0.53, "along c": 0.66, "along b": 0.67}, "electron_density_of_states_mass_mₑ": 0.61, "effective_density_of_conduction_states_at_300_K_per_cm3": 1.2e+19, "conduction_bottom_at": "Γ", "distance_to_the_next_conduction_band_eV": 2.12, "hole_mass_mₑ": 4.3, "hole_masses_by_direction_mₑ": {"along c": 2.7, "along b": 3.1, "along a": "over 50"}, "hole_density_of_states_mass_mₑ": 11, "effective_density_of_valence_states_at_300_K_per_cm3": 8.7e+20, "valence_top_at": "near k = (0.5, 0.23, 1)", "distance_to_the_next_valence_band_eV": 0.32}, "structure": {"cell": {"a": 6.349, "b": 5.12, "c": 7.878}, "sites": [["Cs", "2a", 0, 0, 0], ["C", "2b", 0.5, 0, 0.4472], ["F", "2a", 0, 0, 0.6481], ["F", "4c", 0.3301, 0, 0.3497], ["F", "4e", 0.5, 0.2115, 0.5438]], "relaxed_in": "r²SCAN", "starting_structure": "a calculated one from the Alexandria database"}, "ground_state": {"method": "r²SCAN", "program": "dft", "energy_above_hull_meV_per_atom": 51, "magnetic_order": "none"}, "notes_on_the_results": {"notes": ["Holes, whose edge lies at a point near k = (0.5, 0.23, 1): 2.68 mₑ along c, 3.09 along b and over 47000 along a, with a harmonic mean of 4.31. Their density-of-states mass, with all bands and valleys, is 10.7 mₑ. At the edge's own wavevector, the next band lies 0.54 eV lower. Among the states within 0.1 eV of the edge, that vertical distance falls to about 0.32 eV."]}, "run_times": {"this_property": ["r²SCAN single point with band energies, 3 runs (7 atoms, 72 k-points): from 6 s (bands at 1 k-point) to 13 s (bands at 98 k-points) on 4 vCPUs (Intel Xeon), summing to 32 s.", "r²SCAN single point with band energies, 3 runs (7 atoms, 72 k-points): from 7 s (bands at 320 k-points) to 20 s (bands at 289 k-points) on 16 vCPUs (Intel Xeon), summing to 36 s.", "BoltzTraP2, band interpolation and Boltzmann transport (7 atoms, 4 bands, 427 irreducible k-points): 6 s on 4 vCPUs (Intel Xeon).", "Together these used 12 vCPU-minutes."]}}